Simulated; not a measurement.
{"formula": "Ir(SH)S", "space_group": "R3m", "property": "relaxed structure and formation energy", "method": {"name": "r²SCAN+rVV10", "program": "dft", "known_error": "On layered crystals in our tests, it missed measured formation enthalpies by 0.08 eV per atom and volumes by 1.9% on average. Its competing phases and elements may have used any of our builds. Put on one zero, their energies agreed within 0.13 meV per atom in nine of ten, but about one magnetic run in fifty ended in another state."}, "notes": ["A learned potential took the relaxation's first steps, and DFT finished it. No distortion of lower symmetry was looked for, except any that an order of spins or orbitals brings, so the crystal may be unstable against one.", "The values with spin–orbit coupling rest on a further run, with no atom moved. All the others leave it out.", "The hull is built from a list of measured and predicted phases of these elements, in the same method. Most of those were relaxed by a learned potential and then loosely by DFT, which in a few left the potential's cell as it was.", "In our tests the cohesive energies of 22 transition metals missed by 0.4 eV per atom on average, and a compound carries its elements' errors in proportion.", "The formation energy leaves out zero-point energy, which matters with so much hydrogen.", "A label such as S1 counts that element's sites, in the structure's order.", "The formation energy is relative to fcc Ir, H₂ molecules and orthorhombic S₈.", "Our list of phases has no other structure of this formula, so none was compared.", "The gap in r²SCAN+rVV10 is typically 20 to 30% too narrow, by our tests."], "structure": {"cell": {"a": 3.609, "c": 17.373}, "sites": [["Ir", "3a", 0, 0, 0], ["H", "3a", 0, 0, 0.4747], ["S", "3a", 0, 0, 0.3941], ["S", "3a", 0, 0, 0.5976]], "relaxed_in": "r²SCAN+rVV10", "before_relaxation": {"source": "a calculated one from the Alexandria database", "space_group": "R3m", "cell": {"a": 3.655, "c": 17.458}, "sites": [["Ir", "3a", 0, 0, 0], ["H", "3a", 0, 0, 0.4737], ["S", "3a", 0, 0, 0.393], ["S", "3a", 0, 0, 0.5988]]}}, "values": {"formation_energy_eV_per_atom": -0.347, "energy_above_hull_meV_per_atom": 52, "cohesive_energy_eV_per_atom": 4.37, "band_gap_eV": 1.57, "gap_is_direct": false, "least_direct_gap_eV": 1.7, "density_g_per_cm3": 6.54, "volume_Å3_per_atom": 16.33, "magnetic_order": "none", "formation_energy_with_spin_orbit_eV_per_atom": -0.347, "band_gap_with_spin_orbit_eV": 1.56, "least_direct_gap_with_spin_orbit_eV": 1.64, "dimensions_of_bonding": 2, "is_polar": true, "nearest_neighbours_Å": {"H–S": 1.4, "Ir–S": 2.34}, "neighbours": {"Ir": "6 S (3 at 2.34 and 3 at 2.40 Å) [IrS₆ octahedron, angles 81 to 101°]", "H": "1 S at 1.40 Å, facing 1 S at 2.14 Å (S–H···S 180°)", "S1": "1 H at 1.40 Å and 3 Ir at 2.34 Å", "S2": "1 H at 2.14 Å (bonded to another atom) and 3 Ir at 2.40 Å"}, "shortest_distances_of_other_pairs_Å": {"Ir–Ir": 3.61}, "lowest_mixture_of_other_formulas": [{"formula": "IrS2", "space_group": "Pnma", "share_of_atoms": 0.75, "formation_energy_eV_per_atom": -0.531, "structure_is_from": "the Materials Project"}, {"formula": "H2", "space_group": "I4/mmm", "share_of_atoms": 0.25, "formation_energy_eV_per_atom": -0.004, "structure_is_from": "the Materials Project"}], "energy_above_that_mixture_meV_per_atom": 52}, "notes_on_the_results": {"notes": ["Through its 6 S, Ir shares edges with 6 Ir.", "The strongest bonds, judged by their lengths, form layers, and the shortest contact between those is H–S at 2.14 Å. Between atoms other than H it is S–S at 3.54 Å.", "No moments survive from a start with parallel spins.", "The band gap is indirect, from a point near k = (0, 0.17, 1.29) to a point near k = (0, 0.27, 0.9). At their nearest, the two edges' k-points lie 0.24 Å⁻¹ apart. The least direct gap lies at a point near k = (0, 0.24, 1). Here k is in the reciprocal axes of the conventional cell."]}, "run_times": {"relaxation_and_ground_state": ["The learned potential PET-MAD, first guess at the structure, which DFT may not use (4 atoms): 16 s on 4 vCPUs (AMD EPYC).", "r²SCAN+rVV10 single point, 2 runs (4 atoms): 5 s (108 k-points) and 7 s (196 k-points, spin-polarised) on 4 vCPUs.", "r²SCAN+rVV10 relaxation, 2 runs (4 atoms): 7 s (700 k-points, 2 steps) and 8 s (196 k-points, 8 steps) on 4 vCPUs (AMD EPYC).", "r²SCAN+rVV10 single point with band energies, 2 runs (4 atoms, 196 k-points): 5 s (bands at 100 k-points) and 5 s (bands at 23 k-points) on 4 vCPUs (AMD EPYC).", "r²SCAN+rVV10+SOC single point with band energies (4 atoms, 108 k-points, bands at 13 k-points): 7 s on 4 vCPUs (Intel Xeon).", "Together these used 4.0 vCPU-minutes."]}}